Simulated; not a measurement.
{"property": "how strain changes a point defect's energies", "host": "B2 RuAl", "formula": "RuAl", "defect": "Zn on a site of Al", "symbol": "Zn_Al", "method": "Plane-wave PAW DFT, in a supercell of 128 sites with 6×6×6 k-points, Methfessel–Paxton smearing of 0.2 eV and the defect's own symmetry, at 0 K and without vibrations, dispersion or spin–orbit coupling. It started on that site and was rattled and relaxed, and no other site was searched. PBEsol relaxed the atoms to 0.005 eV/Å without strain, and to 0.01 at each strain of the series. r²SCAN and RPBE each moved the atoms again, without strain. Each method has its own lattice and elastic constants, and its cutoff's middle is 390 eV in PBEsol, 450 eV in r²SCAN and 390 eV in RPBE. Each relaxed cell was searched for lower electronic states of that symmetry. A strained one starts from the unstrained structure and magnetic order, so another form may come lower under strain. Dipoles come from the stress less the perfect supercell's, averaged over the defect's own symmetry.", "known_error": "On about 4×4×4 k-points the main method (PBEsol, or RPBE in Fe, Co and Ni) missed 63 measured volumes of solutes and vacancies in elemental metals by just over 25% of their mean size on average, with every clear sign right, which narrowly fails a mark that was set beforehand. It was worst in iron and for both vacancies that were checked, whose contractions came out about twice the measured ones. No compound was checked. The series' departures from straight lines depend on the k-mesh, and are unsure.", "definitions": "Strain and stress are positive in tension. The conventional cell's a lies along x and its b in the plane of x and y, and tensors are listed as xx, yy, zz, yz, xz and xy. The elastic dipole is minus the formation energy's slope in the strain, with the atoms' chemical potentials fixed. The relaxation volume is that energy's slope in the pressure, where 1 Å³ is 6.24 meV/GPa. It's the crystal's change of volume at a fixed number of sites. An atom's listed neighbours are only its nearest, and may leave out bonds that are over about a tenth longer. Under biaxial strain the crystal is a film on the named plane with a free face, and under uniaxial stress a bar along the named direction with free sides, both by linear elasticity.", "notes": [], "host_crystal": {"space_group": "Pm-3m", "a_b_c_Å": {"PBEsol": [2.976, 2.976, 2.976], "r²SCAN": [2.983, 2.983, 2.983], "RPBE": [3.021, 3.021, 3.021]}, "volume_per_atom_Å3": {"PBEsol": 13.18, "r²SCAN": 13.27, "RPBE": 13.79}, "bulk_modulus_GPa": {"PBEsol": 219, "r²SCAN": 221, "RPBE": 194}, "elastic_constants_in_PBEsol_GPa": {"C11": 337, "C12": 160, "C44": 136}}, "structure_in_PBEsol": {"point_group_within_0.04_Å": "m-3m", "in_words": "One Zn has 8 Ru at 2.58 Å, and lies on a site of Al, which in the perfect crystal has 8 neighbours at a mean 2.58 Å.", "nearest_atoms_Å": ["Zn 0.00 0.00 0.00", "Ru -1.49 -1.49 -1.49", "Ru -1.49 -1.49 1.49", "Ru 1.49 -1.49 -1.49", "Ru 1.49 -1.49 1.49", "Ru -1.49 1.49 -1.49", "Ru 1.49 1.49 -1.49", "Ru -1.49 1.49 1.49", "Ru 1.49 1.49 1.49"]}, "Bader_charges_and_volumes_in_PBEsol": "Zn +0.25 e and 10.6 Å³; the perfect host's Al +1.95 e and 5.3 Å³; the perfect host's Ru -1.95 e and 21.1 Å³", "elastic_dipole_eV": {"PBEsol": [0.0, 0.0, 0.0, 0.0, 0.0, 0.0], "r²SCAN": [0.1, 0.1, 0.1, 0.0, 0.0, 0.0], "RPBE": [0.7, 0.7, 0.7, 0.0, 0.0, 0.0]}, "relaxation_volume_Å3": {"PBEsol": 0.0, "r²SCAN": 0.1, "RPBE": 0.5}, "slopes_of_the_formation_energy": {"meV_per_%_of_biaxial_strain": {"(0 0 1)": {"PBEsol": 0, "r²SCAN": -1, "RPBE": -7}}, "meV_per_%_of_strain_under_uniaxial_stress": {"[1 0 0]": {"PBEsol": 0, "r²SCAN": 0, "RPBE": -2}}}, "agreement_of_the_methods": "Each of the defect's volumes and slopes has 3 methods. All are close to zero in every method.", "series_in_PBEsol": {"hydrostatic_pressure": {"volume_change_%": [-1.5, 0.0, 1.5], "pressure_GPa": [3.41, 0.0, -3.17], "defect": {"change_in_formation_energy_meV": [-1, 0, 0], "mean_distance_from_Zn_to_its_8_nearest_Ru_Å": [2.562, 2.575, 2.588]}}, "biaxial_strain_on_(0 0 1)": {"strain_%": [-2.0, -1.0, 0.0, 1.0, 2.0], "stress_GPa": [-7.35, -3.56, 0.0, 3.35, 6.53], "volume_change_per_unit_strain": 1.05, "defect": {"change_in_formation_energy_meV": [-13, -3, 0, -2, -11], "mean_distance_from_Zn_to_its_8_nearest_Ru_Å": [2.557, 2.566, 2.575, 2.584, 2.595]}}, "uniaxial_stress_along_[1 0 0]": {"strain_%": [-1.0, 0.0, 1.0], "stress_GPa": [-2.4, 0.0, 2.28], "volume_change_per_unit_strain": 0.36, "defect": {"change_in_formation_energy_meV": [-2, 0, -1], "mean_distance_from_Zn_to_its_8_nearest_Ru_Å": [2.572, 2.575, 2.578]}}}, "run_times": ["PBEsol relaxation, in the DFT code (128 atoms): 25 s on 32 vCPUs (Intel Xeon).", "PBEsol relaxation and search for lower states of the perfect supercell, in the DFT code (128 atoms): 69 s on 32 vCPUs (AMD EPYC).", "PBEsol relaxation and search for lower states, in the DFT code (128 atoms): 269 s on 32 vCPUs (Intel Xeon).", "PBEsol relaxations and searches for lower states under strain of the perfect supercell, in the DFT code, 3 runs (128 atoms): 167 to 805 s each on 32 vCPUs (AMD EPYC).", "PBEsol relaxations and searches for lower states under strain, in the DFT code, 3 runs (128 atoms): 440 to 895 s each on 32 vCPUs (Intel Xeon).", "r²SCAN relaxation and search for lower states of the perfect supercell, in the DFT code (128 atoms): 114 s on 32 vCPUs (AMD EPYC).", "r²SCAN relaxation and search for lower states, in the DFT code (128 atoms): 331 s on 32 vCPUs (Intel Xeon).", "RPBE relaxation and search for lower states of the perfect supercell, in the DFT code (128 atoms): 80 s on 32 vCPUs (AMD EPYC).", "RPBE relaxation and search for lower states, in the DFT code (128 atoms): 288 s on 32 vCPUs (AMD EPYC)."]}